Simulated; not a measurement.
{"formula": "Y2IrCuC", "space_group": "P4/mmm", "property": "plasma frequency and Fermi velocity", "method": {"name": "r²SCAN", "program": "The DFT code and BoltzTraP2 26.3.1", "known_error": "In our tests on 28 metals, its plasma frequencies missed the measured ones by 13% in the median and were mostly too high, most of all in the magnets Fe and FeSn, at 1.7 and 2.6 times the measured."}, "notes": ["BoltzTraP2 interpolated the bands from 504 irreducible k-points. The sums over the Fermi surface are at 300 K, without spin–orbit coupling. The plasma frequency is Drude's, unscreened. All electrons are taken to have one mean free path λ, which isn't calculated. Correlations that make electrons heavier are left out."], "structure": {"cell": {"a": 4.954, "c": 3.823}, "sites": [["Y", "2e", 0, 0.5, 0.5], ["Ir", "1a", 0, 0, 0], ["Cu", "1c", 0.5, 0.5, 0], ["C", "1b", 0, 0, 0.5]], "relaxed_in": "r²SCAN", "starting_structure": "a calculated one from the Alexandria database"}, "values": {"plasma_frequency_eV": 3.92, "rms_fermi_velocity_1e5_m_per_s": 6.32, "resistivity_times_mean_free_path_1e-16_ohm_m2": 20.8, "lowest_plasma_frequency_eV": 3.86, "highest_plasma_frequency_eV": 4.04, "resistivity_times_mean_free_path_along_best_axis_1e-16_ohm_m2": 19.4, "resistivity_times_mean_free_path_along_worst_axis_1e-16_ohm_m2": 21.6}, "ground_state": {"method": "r²SCAN", "program": "dft", "energy_above_hull_meV_per_atom": 44, "magnetic_order": "none"}, "notes_on_the_results": {"notes": ["The plasma frequency is 3.86 eV in the ab plane and 4.04 along c, with a root mean square of 3.92. On their own k-mesh, these sums have 0.28 states per eV and atom at the Fermi level.", "The resistivity times λ is 21.6 × 10⁻¹⁶ Ω m² in the ab plane and 19.4 along c, with a harmonic mean of 20.8."]}, "run_times": {"this_property": ["r²SCAN single point with band energies, 4 runs (5 atoms, 448 k-points): from 12 s (bands at 90 k-points) to 26 s (bands at 320 k-points) on 4 vCPUs (Intel Xeon), summing to 74 s.", "r²SCAN single point with band energies (5 atoms, 448 k-points, bands at 504 k-points): 5 s on 16 vCPUs (AMD EPYC).", "BoltzTraP2, band interpolation and Boltzmann transport, 3 runs (5 atoms, 4 bands): from 6 s (90 irreducible k-points) to 10 s (504 irreducible k-points) on 4 vCPUs (AMD EPYC), summing to 22 s.", "Together these used 7.7 vCPU-minutes."]}}